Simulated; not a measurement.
{"formula": "NbCoRu", "space_group": "P6_3/mmc", "property": "altermagnetism and spin splitting", "method": {"name": "r²SCAN", "program": "dft", "known_error": "Its classing of a given order agreed with a second analysis for all 137 antiferromagnets in our tests, so it is as sure as the calculated order and structure."}, "notes": ["In the calculated order, spins are opposed in all of the Co–Co pairs at 3.60 Å and in none at 4.23 Å. The real crystal's pattern can be another.", "The remaining notes are on the crystal's structure and ground state.", "r²SCAN puts the magnetic metals Cr, Fe and Co too low in energy beside many of their compounds, so one that has been made can seem unstable, most of all where that element is among its competing phases.", "r²SCAN can give a metal moments that are too large, or that the real one lacks, and can choose the wrong order."], "structure": {"cell": {"a": 4.227, "c": 5.301}, "sites": [["Nb", "2c", "1/3", "2/3", 0.25], ["Co", "2d", "1/3", "2/3", 0.75], ["Ru", "2a", 0, 0, 0]], "relaxed_in": "r²SCAN", "starting_structure": "a calculated one from the Open Quantum Materials Database"}, "values": {"is_altermagnet": false, "largest_spin_moment_within_a_sphere_μB": 0.65}, "ground_state": {"method": "r²SCAN", "program": "dft", "energy_above_hull_meV_per_atom": 36, "magnetic_order": "antiferromagnetic"}, "notes_on_the_results": {"notes": ["It isn't an altermagnet, since an inversion takes one spin's atoms to the other's, which makes the two spins' bands the same at every k-point. None of the orders that were searched is one."]}}